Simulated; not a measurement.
{"formula": "Zr3TiCo8", "space_group": "R3m", "property": "magnetic moments under pressure", "method": {"name": "r²SCAN, from cells of slightly less and more volume with the shape and atoms relaxed, at 0 K", "program": "dft", "known_error": "In our tests of r²SCAN on three strongly magnetic metals, the net moment's fall with pressure was within 12% of the measured one in two of them, but three times too small in YFe₂, and in 29 crystals whose d ln m/d ln V was 1 or more, another meta-GGA found no magnetic order in half, and typically differed by a factor of two in the rest."}, "notes": ["The remaining notes are on the crystal's structure and ground state.", "r²SCAN puts the magnetic metals Cr, Fe and Co too low in energy beside many of their compounds, so one that has been made can seem unstable, most of all where that element is among its competing phases.", "r²SCAN can give a metal moments that are too large, or that the real one lacks, and can choose the wrong order."], "values": {"log_moment_slope_with_log_volume": 1.77, "hydrostatic_bulk_modulus_GPa": 168}, "structure": {"cell": {"a": 4.869, "c": 23.87}, "sites": [["Zr", "3a", 0, 0, 0], ["Zr", "3a", 0, 0, 0.1266], ["Zr", "3a", 0, 0, 0.506], ["Ti", "3a", 0, 0, 0.6292], ["Co", "3a", 0, 0, 0.3148], ["Co", "3a", 0, 0, 0.8148], ["Co", "9b", 0.1673, 0.8327, 0.3974], ["Co", "9b", 0.1661, 0.8339, 0.8991]], "relaxed_in": "r²SCAN", "starting_structure": "a calculated one from the Alexandria database"}, "ground_state": {"method": "r²SCAN", "program": "dft", "energy_above_hull_meV_per_atom": 49, "magnetic_order": "ferrimagnetic"}, "notes_on_the_results": {"notes": ["With 2% less and more volume (steps of 0.02 in ln V), and the shape and atoms relaxed, in the same magnetic order, the pressure changes by +3.50 and −3.21 GPa, which is a bulk modulus of 168 GPa. Each 1% of volume changes a by 0.33% and c by 0.33%.", "The integral of the spin density's size, which is 1.25 μB per atom, changes by −3.57% when squeezed and by +3.52% when stretched, so d ln m/d ln V is 1.77. The net moment changes by −0.099 and +0.096 μB per formula unit."]}, "run_times": {"this_property": ["r²SCAN relaxation in a fixed cell, 5 runs (12 atoms, 500 k-points, spin-polarised): from 41 s to 83 s (both of those: 4 steps) on 16 vCPUs, summing to 5.5 min."]}}